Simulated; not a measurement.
{"formula": "Gd3Mg3InGa2", "space_group": "P-62m", "property": "magnetic ground state among collinear orders", "method": {"name": "r²SCAN", "program": "dft", "known_error": "On compounds whose moments are Gd's in our tests, it told rightly whether a magnet has a net moment or is an antiferromagnet in 74 of 88, and gave a net moment to 14 of the 68 antiferromagnets. Its competing phases and elements may have used any of our builds. Put on one zero, their energies agreed within 0.13 meV per atom in nine of ten, but about one magnetic run in fifty ended in another state."}, "notes": ["The moments are spins alone, and a site's is that within a sphere whose radius is about 0.4 of its atom's shortest bond.", "r²SCAN can choose the wrong magnetic order in a metal."], "caution": "Some of these results are doubtful; see the notes after them.", "structure": {"cell": {"a": 7.37, "c": 4.569}, "sites": [["Gd", "3f", 0.4369, 0, 0], ["Mg", "3g", 0.7512, 0, 0.5], ["In", "1a", 0, 0, 0], ["Ga", "2d", "1/3", "2/3", 0.5]], "relaxed_in": "r²SCAN", "starting_structure": "a calculated one from the Open Quantum Materials Database"}, "values": {"magnetic_order": "antiferromagnetic", "kind_of_order_is_decided_in_this_method": true, "net_moment_μB_per_formula_unit": 0.0, "site_moments_μB": {"Gd": [7.2, -7.2], "In": [0.03, -0.03]}, "list_of_orders": [{"order": "the ground state's order (spins opposed in 2/3 of the Gd–Gd pairs at 3.77 Å, none at 4.57 Å, 2/3 at 5.58 Å, none at 7.17 Å and 2/3 at 7.22 Å)", "energy_meV_per_magnetic_atom": -28}, {"order": "spins opposed in 1/3 of the Gd–Gd pairs at 3.77 Å, none at 4.57 Å, 2/3 at 5.58 Å, 2/3 at 7.17 Å and 2/3 at 7.22 Å", "energy_meV_per_magnetic_atom": -26}, {"order": "spins opposed in 2/3 of the Gd–Gd pairs at 3.77 Å, none at 4.57 Å, none at 5.58 Å, 2/3 at 7.17 Å and none at 7.22 Å", "energy_meV_per_magnetic_atom": -25}, {"order": "spins opposed in 2/3 of the Gd–Gd pairs at 3.77 Å, none at 4.57 Å, 2/3 at 5.58 Å, 2/3 at 7.17 Å and 2/3 at 7.22 Å", "energy_meV_per_magnetic_atom": -23}, {"order": "parallel spins", "energy_meV_per_magnetic_atom": 0}]}, "ground_state": {"method": "r²SCAN", "program": "dft", "energy_above_hull_meV_per_atom": 0}, "notes_on_the_results": {"notes": ["By their coarse meshes of k-points, the list's energies can be several meV off.", "Spins are opposed in 2/3 of the Gd–Gd pairs at 3.77 Å and in none at 4.57 Å. The spins form (110) layers 1.1 to 2.5 Å apart, two up and two down.", "This is the lowest state found from nine collinear starts. The list's distances and energies, per Gd, are from rougher runs with fewer k-points, on the structure relaxed from parallel spins. With the two compared states relaxed and with the full k-points, this state lies 29 meV per Gd below parallel spins. The list leaves out further states, from −22 up."]}}